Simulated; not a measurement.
{"formula": "Ag2SbS3", "space_group": "Imm2", "property": "orbital make-up of the electronic states", "method": {"name": "r²SCAN+rVV10, with Löwdin's projections of the states", "program": "our DFT code", "known_error": "In our tests on 61 crystals, our DFT code and VASP agreed within 0.05 eV on a centre and 1 point on a share nine times in ten, but another choice of orbitals often changes a share by 10 to 60% of itself, and typically moves a centre by 0.1 eV, or by 0.3 for an early metal's d and 0.7 for a metal's p."}, "notes": ["Our DFT code projects the states on free atoms' orbitals, made orthogonal by Löwdin's method, and our own script averages over energy, so counts and shares are approximate.", "A shell's centre is the mean energy of the middle 80% of its filled states, over all its element's atoms, and its marks are the means around their 10% and 90% points. Its count includes its share of the bonds, so a formally empty shell has one too.", "Energies are from the Fermi level, and states are counted down to −12 eV, or −17 for Sb 5s, Sb 5p and S 3p. A shell may have gaps between its marks, so its centre is a mean and needn't be a level. Weight in a distant band can pull a mark far out, and the centre too.", "Densities of states are of both spins, and are converged to about 5%, except beside narrow peaks and in dips. Those at the Fermi level are averaged over about 0.1 eV, so beside a steep edge they take in its tail.", "The rest of the states lies in shells that aren't named, such as most elements' outer s, or in no orbital, as between the atoms. Most metals' empty p shells aren't projected on, so their neighbours' counts and shares take in part of that weight.", "These states are calculated without spin–orbit coupling, which would split Sb 5p."], "values": {"filled_shells": {"Ag 4d": {"electrons_per_atom": 9.8, "centre_eV": -3.18, "lower_mark_eV": -4.5, "upper_mark_eV": -1.4}, "Sb 5s": {"electrons_per_atom": 1.6, "centre_eV": -9.6, "lower_mark_eV": -14.4, "upper_mark_eV": -2.5}, "Sb 5p": {"electrons_per_atom": 2.5, "centre_eV": null, "lower_mark_eV": null, "upper_mark_eV": -1.3}, "S 3p": {"electrons_per_atom": 4.7, "centre_eV": -3.14, "lower_mark_eV": -5.8, "upper_mark_eV": -0.6}}, "states_at_the_fermi_level_per_eV_per_atom": 0.24, "mean_states_per_eV_per_atom_in_ranges_from_the_fermi_level": {"−1.5 to 0 eV": 0.77, "−0.3 to 0 eV": 0.47, "0 to 0.3 eV": 0.15, "0 to 1.5 eV": 0.095}, "shares_at_the_fermi_level_percent": {"S 3p": 59, "Ag 4d": 21, "Sb 5p": 10, "Sb 5s": 6, "the rest": 5}, "states_at_the_fermi_level_per_eV_per_atom_of_its_element": {"Ag 4d": 0.15, "Sb 5s": 0.084, "Sb 5p": 0.14, "S 3p": 0.28}}, "structure": {"cell": {"a": 4.773, "b": 12.04, "c": 4.78}, "sites": [["Ag", "4d", 0, 0.3287, 0], ["Sb", "2a", 0, 0, 0.0155], ["S", "2b", 0, 0.5, 0.338], ["S", "4d", 0, 0.1579, 0.3245]], "relaxed_in": "r²SCAN+rVV10", "starting_structure": "a calculated one from the Alexandria database"}, "ground_state": {"method": "r²SCAN+rVV10", "program": "our DFT code", "energy_above_hull_meV_per_atom": 61, "magnetic_order": "none"}, "notes_on_the_results": {"notes": ["Part of Sb 5p lies far down, among the s bands, which pull its lower mark down to −13.2 eV, and can pull its centre too, which comes out at −5.39 eV, so neither is given as a value.", "Within 1.5 eV of the Fermi level the density of states, per eV and atom and averaged over about 0.1 eV, is highest (1.07) at −0.45 eV. It stays above half of that from −1.98 to −0.18 eV, which reaches beyond those 1.5 eV. Within 1.5 eV of the Fermi level it is lowest (0.070) at +0.75 eV."]}, "run_times": {"this_property": ["Our DFT code, r²SCAN+rVV10 single point with density of states (6 atoms, 8×8×8 k-mesh, 15×15×15 k-mesh for the density of states): 33 s on 16 vCPUs (AMD EPYC)."]}}